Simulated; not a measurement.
{"material": "amorphous Fe₆₃B₁₄Co₁₃Ti₁₀", "nominal_atomic_percent": {"B": 14.0, "Co": 13.0, "Fe": 63.0, "Ti": 10.0}, "how_its_cells_were_made": "The learned potential PET-OMat-S 1.0 cooled 4 melts of about 100 atoms (starting temperature 2600 to 2800 K) at 72 to 78 K/ps, with its pressure corrected to DFT's, to 45% of their starting temperature, and then to 300 K in a few ps. VASP, in r²SCAN at one k-point, with collinear spin from a ferromagnetic start, then relaxed each glass's atoms and volume at 0 K. So fast a quench leaves more disorder than a real glass has, and the composition may really crystallise or unmix.", "cell": "Number 2 of 4. One cell's values scatter about the glass's.", "atoms_in_the_cell": {"B": 15, "Co": 13, "Fe": 64, "Ti": 10}, "structure": {"method": "A learned potential's quench, relaxed in r²SCAN by VASP.", "cubic_cell_side_angstrom": 10.457, "positions_angstrom": {"B": [[0.61, 7.0, 7.92], [0.02, 7.33, 2.69], [8.09, 1.36, 5.63], [4.77, 9.56, 0.09], [3.14, 9.79, 2.93], [6.94, 1.6, 8.4], [4.86, 4.28, 1.64], [8.33, 9.34, 1.35], [4.97, 8.23, 4.69], [9.47, 9.66, 7.81], [3.12, 2.92, 3.88], [7.35, 6.32, 1.51], [9.7, 8.06, 7.01], [1.96, 1.32, 8.65], [5.14, 8.76, 1.56]], "Co": [[1.75, 6.55, 6.32], [7.78, 2.26, 10.12], [5.58, 2.54, 0.84], [6.84, 8.96, 4.99], [2.97, 5.47, 1.55], [1.05, 9.03, 7.08], [2.6, 4.5, 5.37], [4.11, 4.47, 10.16], [6.87, 5.48, 7.36], [3.91, 6.52, 5.14], [4.11, 4.71, 3.48], [9.26, 3.88, 3.42], [6.67, 8.26, 0.11]], "Fe": [[8.83, 1.31, 7.75], [0.85, 4.56, 7.42], [7.39, 2.78, 4.36], [3.39, 0.9, 4.25], [4.12, 0.64, 1.5], [3.26, 10.11, 9.08], [5.17, 2.43, 3.19], [5.47, 8.98, 8.57], [7.61, 0.36, 3.59], [2.58, 9.43, 0.93], [10.38, 5.72, 9.61], [8.29, 7.26, 5.46], [4.75, 9.68, 6.22], [8.44, 3.98, 8.45], [0.24, 5.4, 1.97], [0.0, 2.74, 1.68], [5.3, 6.34, 1.37], [6.98, 2.76, 6.68], [5.71, 0.72, 9.77], [6.74, 4.49, 2.69], [8.02, 4.89, 5.28], [3.63, 2.12, 9.82], [9.46, 9.17, 3.16], [1.43, 8.72, 2.98], [3.44, 7.88, 7.62], [1.91, 6.36, 3.61], [3.85, 7.67, 2.81], [1.47, 7.16, 1.01], [1.45, 3.85, 3.22], [8.73, 6.28, 3.19], [5.11, 9.84, 3.48], [7.0, 8.31, 2.57], [6.53, 4.58, 0.19], [3.13, 2.91, 1.72], [9.36, 5.98, 7.27], [2.79, 0.47, 6.73], [7.85, 6.31, 9.56], [9.53, 3.1, 6.19], [3.98, 5.24, 7.2], [9.08, 7.37, 1.03], [1.61, 8.25, 9.32], [0.09, 9.24, 0.88], [7.64, 8.06, 7.77], [5.36, 6.43, 8.94], [6.56, 0.14, 1.42], [0.09, 5.14, 4.96], [0.16, 7.74, 4.92], [0.55, 1.11, 7.04], [6.98, 10.41, 7.07], [2.66, 3.11, 7.92], [0.98, 10.36, 4.85], [5.61, 4.59, 5.45], [1.44, 2.41, 5.24], [4.93, 1.21, 7.69], [9.31, 0.74, 1.32], [1.61, 1.24, 0.32], [7.76, 2.39, 2.03], [9.7, 1.58, 4.1], [3.89, 7.66, 10.38], [1.52, 4.08, 0.2], [9.69, 8.01, 9.15], [0.41, 10.42, 9.21], [5.68, 7.32, 6.51], [5.93, 1.03, 5.17]], "Ti": [[5.56, 3.53, 8.52], [1.32, 0.82, 2.66], [8.85, 4.53, 0.81], [4.18, 2.68, 5.91], [2.45, 5.88, 9.06], [2.73, 8.67, 5.09], [9.15, 9.8, 5.62], [8.16, 10.22, 9.62], [10.4, 2.61, 9.29], [6.16, 6.46, 3.9]]}}, "density": {"method": "The volume that VASP's r²SCAN gave after the learned potential's quench.", "known_error": "Against 31 measured amorphous metals it was 3% high on average, and its root-mean-square error in a change was 9%.", "g_per_cm3": 7.23}}